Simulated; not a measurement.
{"formula": "FeRuSb4", "space_group": "P2/m", "property": "Mössbauer parameters", "of": {"nucleus": "121Sb"}, "method": {"name": "r²SCAN", "program": "dft", "known_error": "In our tests its isomer shifts missed 16 measured ones by 0.5 mm/s on average, and its quadrupole couplings missed 83 measured ones of various elements, three of them Sb's, by 10% in the median."}, "notes": ["The parameters are for atoms at rest. Velocities are for the γ ray of 37.13 keV. The coupling is eQVzz, for the ground level's tabulated quadrupole moment Q of −543 mb (Stone, IAEA, INDC(NDS)-0833, 2021). A site's number counts its element's sites in the structure's order.", "The hyperfine field rests on the calculated magnetic order, leaves out its orbital and dipolar parts, and isn't given as a value. At Sb in Pd₂MnSb it was 15% too large (Phys. Rev. C 13, OSTI 7362589).", "The isomer shift is against InSb, from the density at the nucleus by a straight line that is fitted to the measured shifts of 16 sites. In our tests that line put InSb itself at +0.47 mm/s, and not at zero. How well it ranks similar crystals hasn't been tested.", "Spin–orbit coupling is left out, which can move the gradients at and beside Sb. In our tests it moved some heavy elements' by next to nothing, and Bi's in Bi₂Se₃ by over half.", "The gradients are those of the magnetic state, whose order, uneven filling of the orbitals or slight distortion can give a site a gradient or an asymmetry that the structure's symmetry forbids.", "The remaining notes are on the crystal's structure and ground state.", "r²SCAN puts the magnetic metals Cr, Fe and Co too low in energy beside many of their compounds, so one that has been made can seem unstable, most of all where that element is among its competing phases.", "r²SCAN can give a metal moments that are too large, or that the real one lacks, and can choose the wrong order."], "structure": {"cell": {"a": 5.898, "b": 3.237, "c": 6.633, "beta": 89.82}, "sites": [["Fe", "1a", 0, 0, 0], ["Ru", "1h", 0.5, 0.5, 0.5], ["Sb", "2m", 0.1817, 0, 0.6458], ["Sb", "2n", 0.3089, 0.5, 0.1392]], "relaxed_in": "r²SCAN", "starting_structure": "a calculated one from the Open Quantum Materials Database"}, "values": {"sites": {"Sb1": {"isomer_shift_mm_per_s": -0.2, "quadrupole_coupling_mm_per_s": 10.56, "Vzz_1e21_V_per_m2": -24.1, "asymmetry": 0.56, "Vzz_axis": "at 18° to its shortest bond (to Fe)", "contact_hyperfine_field_T": null}, "Sb2": {"isomer_shift_mm_per_s": -0.35, "quadrupole_coupling_mm_per_s": 10.56, "Vzz_1e21_V_per_m2": -24.1, "asymmetry": 0.37, "Vzz_axis": "at 45° to its shortest bond (to Fe)", "contact_hyperfine_field_T": null}}, "mean_isomer_shift_mm_per_s": -0.27}, "ground_state": {"method": "r²SCAN", "program": "dft", "energy_above_hull_meV_per_atom": 44, "magnetic_order": "antiferromagnetic"}, "notes_on_the_results": {"notes": ["At Sb1 the calculation gives a contact hyperfine field of size 7.9 T.", "At Sb2 the calculation gives a contact hyperfine field of zero.", "By Löwdin's projections, Sb1's valence shell holds 1.66 s and 3.27 p electrons, of which the p orbital along the axis of Vzz holds 1.24 electrons, and the two across it 1.02 each on average; Sb2's valence shell holds 1.69 s and 3.34 p electrons, of which the p orbital along the axis of Vzz holds 1.25 electrons, and the two across it 1.04 each on average. These counts move charge from anions to cations, so they compare only between sites with like neighbours, and to about 0.03 electron. In our tests such counts followed large changes of a gradient, but not always those of about 10%. In a few test crystals an s electron was worth about −19 mm/s of shift, and a p electron +1."]}, "run_times": {"this_property": ["r²SCAN single point with electric field gradients, 2 runs (12 atoms, spin-polarised): 36 s (360 k-points) and 83 s (720 k-points) on 16 vCPUs (AMD EPYC).", "r²SCAN single point (12 atoms, 360 k-points, spin-polarised): 50 s on 16 vCPUs (AMD EPYC).", "Together these used 45 vCPU-minutes."]}}